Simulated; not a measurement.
{"formula": "Sr2Pt4AlSi3", "space_group": "P-4m2", "property": "optical response and colour of a metal", "method": {"name": "r²SCAN", "program": "dft", "known_error": "In our tests on 21 metals, its reflectance near 633 nm missed the measured one by 4 percentage points in the median, but by 19 to 28 in copper, TiN and AuAl₂, and in an earlier test by 38 in VN."}, "notes": ["The spectrum is that of independent particles, without local fields or spin–orbit coupling. The free electrons' damping isn't calculated, but taken as 0.1 eV. The transitions between bands are smeared by 0.1 eV, and their lifetimes, which would smooth peaks and dips, are left out.", "A reflectance is a flat surface's at normal incidence, and the colour is that of its mirror reflection in daylight. They and ε are means over polarisations. The film is free-standing and has that mean ε, and the sunlight is AM1.5G. The sphere is far smaller than the wavelength, and a value for a range is a mean over photon energy.", "The lowest plasmon is taken as the first energy at which ε₁ rises through zero with an ε₂ under 2, or under 5 if that zero is sharp. The strongest peak of energy loss can lie far higher. Over 8 eV ε₁ often grazes zero, so the plasmon can be many eV wide, and another zero could have counted. Its energy hasn't been tested against measurement."], "structure": {"cell": {"a": 4.293, "c": 10.08}, "sites": [["Sr", "2g", 0, 0.5, 0.25], ["Pt", "1a", 0, 0, 0], ["Pt", "1b", 0.5, 0.5, 0], ["Pt", "2g", 0, 0.5, 0.6307], ["Al", "1c", 0.5, 0.5, 0.5], ["Si", "1d", 0, 0, 0.5], ["Si", "2g", 0, 0.5, 0.8753]], "relaxed_in": "r²SCAN", "starting_structure": "a calculated one from the Alexandria database"}, "values": {"unscreened_plasma_energy_of_free_electrons_eV": 4.48, "least_unscreened_plasma_energy_over_polarisations_eV": 2.82, "polarisation_of_plasmon_and_onset": "across c", "lowest_plasmon_eV": 15.39, "interband_onset_eV": null, "reflectance_percent": {"450 nm": 49, "550 nm": 58, "633 nm": 61, "650 nm": 62}, "permittivity_at_633_nm": {"ε1": -8.3, "ε2": 12}, "interband_ε2": {"0.5 eV": 89, "0.75 eV": 57, "1 eV": 39, "1.25 eV": 24, "1.5 eV": 18, "2 eV": 11, "3 eV": 8.4, "5 eV": 5.3}, "plasmonic_quality_−ε1/ε2_at_633_nm": 0.72, "colour_CIELAB": {"L*": 80, "a*": 0, "b*": 8, "C*": 8}, "sunlight_absorbed_by_an_opaque_piece_percent": 35, "daylight_through_a_10_nm_film_percent": 39, "width_of_hyperbolic_range_eV": 0.0, "absorption_of_a_small_sphere_in_water_um2_per_um3": {"400 to 700 nm": 28, "700 to 1350 nm": 5.5}, "mean_interband_ε2_from_800_to_2500_nm": 41}, "ground_state": {"method": "r²SCAN", "program": "dft", "energy_above_hull_meV_per_atom": 47, "magnetic_order": "none"}, "notes_on_the_results": {"notes": ["The free electrons' plasma energy is 4.48 eV (5.1 across c and 2.8 along c). The plasmon is given for light polarised across c, where the crystal conducts best. That polarisation's ε₁ first rises through zero at 4.14 eV, but with an ε₂ of 5.9 that is too damped to count as a plasmon. The lowest zero that is sharp, or has little loss, is the plasmon at 15.39 eV. By axis, the lowest plasmons are: none under 8 eV (a zero at 4.14 eV is too damped) across c and 3.30 eV (a zero at 0.20 eV is too damped) along c.", "For light polarised across c, the ε₂ of the transitions between bands is already over 1 at 0.3 eV, the lowest energy that is looked at, so no onset is given. A clear window, in which it stays under 1 just above the plasmon, is looked for only where the plasmon lies under 5 eV.", "At 633 nm, by axis, ε is −3.8 + 11i across c and −17 + 13i along c. Depending on the polarisation, it reflects 52% across c and 77% along c, a contrast of 25 points.", "The absorption of a small sphere of it in water has no strong, clear peak between 0.5 and 5 eV. The sphere's plasmon needs ε₁ near −3.5 and a small ε₂.", "From 3.31 eV to 4.14 eV, ε₁ is negative for one polarisation and positive for another, and that is the widest of several such stretches. But to count as hyperbolic it has to be larger in size than ε₂ in both, and no such range is 0.05 eV wide. Within that stretch it comes nearest at 3.37 eV, where ε is −1.6 + 7.3i across c and 0.75 + 3.3i along c."]}, "run_times": {"this_property": ["r²SCAN single point with independent-particle optics (10 atoms, 294 k-points, 147-point k-mesh for the optics, 143 bands, k·p interpolation between the k-points): 89 s on 4 vCPUs (AMD EPYC)."]}}